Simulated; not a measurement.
{"formula": "La2TeF4", "space_group": "R-3m", "property": "Bader charges", "method": {"name": "r²SCAN, with Bader's analysis of the density", "program": "our DFT code", "known_error": "In our tests on over 100 crystals, our DFT code's and VASP's mean charges of an element differed by 0.01 e in the median, and by about 0.3 e at most, in perchlorates, where our DFT code's match a calculation with all the electrons."}, "notes": ["A Bader charge is not an oxidation state: in a salt it's usually smaller, and in an alloy it also counts how the atoms share the space.", "Our own script averages the atoms' charges, and gives any maximum of the density on a bond between two like atoms of a non-metal or metalloid to those atoms.", "The values leave out spin–orbit coupling.", "The remaining notes are on the crystal's structure and ground state.", "The gap of a halide in r²SCAN is typically 25 to 35% too narrow, by our tests.", "With spin–orbit coupling a gap in r²SCAN is usually too narrow, so it needn't be nearer the real one than the gap without."], "values": {"mean_charges_e": {"La": 2.21, "Te": -1.18, "F": -0.81}, "mean_basin_volumes_Å3": {"La": 18.6, "Te": 39.9, "F": 12.4}}, "structure": {"cell": {"a": 4.229, "c": 24.536}, "sites": [["La", "6c", 0, 0, 0.2384], ["Te", "3a", 0, 0, 0], ["F", "6c", 0, 0, 0.1396], ["F", "6c", 0, 0, 0.4356]], "relaxed_in": "r²SCAN", "starting_structure": "a calculated one from the Alexandria database"}, "ground_state": {"method": "r²SCAN", "program": "our DFT code", "energy_above_hull_meV_per_atom": 0, "magnetic_order": "none"}, "run_times": {"this_property": ["Our DFT code, r²SCAN single point with Bader charges (7 atoms, 392 k-points): 9 s on 4 vCPUs (AMD EPYC)."]}}